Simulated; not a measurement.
{"formula": "Na2SrCaCl6", "space_group": "R3", "property": "spin–orbit splittings at the band edges", "method": {"name": "r²SCAN with spin–orbit coupling", "program": "dft", "known_error": "In our tests on 11 semiconductors with no atom heavier than tellurium, r²SCAN's split-off energies were typically 5% under the measured ones (in Carrier and Wei, arXiv:cond-mat/0403409), while its gaps are usually too narrow, and its spin splittings have had only one test against measurement (Sakano et al., arXiv:1205.3005)."}, "notes": ["The bands, and so the gap, were made self-consistent with spin–orbit coupling, with no atom moved.", "The remaining notes are on the crystal's structure and ground state.", "The gap of a halide in r²SCAN+rVV10 is typically 25 to 35% too narrow, by our tests."], "caution": "Some of these results are doubtful; see the notes after them.", "structure": {"cell": {"a": 7.025, "c": 18.862}, "sites": [["Na", "3a", 0, 0, 0], ["Na", "3a", 0, 0, 0.4961], ["Sr", "3a", 0, 0, 0.2003], ["Ca", "3a", 0, 0, 0.6959], ["Cl", "9b", 0.0156, 0.7115, 0.5999], ["Cl", "9b", 0.0247, 0.3533, 0.764]], "relaxed_in": "r²SCAN+rVV10", "starting_structure": "a calculated one from the Alexandria database"}, "values": {"r²SCAN_gap_without_the_coupling_eV": 6.25, "r²SCAN_gap_with_the_coupling_eV": 6.23, "valence_top_at": "Γ", "conduction_bottom_at": "Γ", "valence_spin_splitting_meV": 0, "valence_spin_splitting_coefficient_α_eV_Å": "under 0.05", "conduction_spin_splitting_meV": 0, "conduction_spin_splitting_coefficient_α_eV_Å": "under 0.05"}, "ground_state": {"method": "r²SCAN+rVV10", "program": "dft", "energy_above_hull_meV_per_atom": 35, "magnetic_order": "none"}, "notes_on_the_results": {"notes": ["Without the coupling, the valence edge at Γ has three levels within 68 meV. With it, the second pair of levels there lies 53 meV lower than the first, and the third 154 meV lower. The closest fit to one threefold level has a split-off energy of 117 meV. That doesn't count as a value, since without the coupling another level lies only 210 meV beyond them, and may be among those pairs.", "Without the coupling, the conduction edge isn't a threefold level that lies clear of the other bands, so it gets no split-off energy.", "Spins at the valence edge: the band's two branches lie within 1 meV of each other. Near Γ they have no splitting that is linear in k, or one with a coefficient under 0.05 eV Å.", "Spins at the conduction edge: the band's two branches lie within 1 meV of each other. Near Γ they have no splitting that is linear in k, or one with a coefficient under 0.05 eV Å."]}, "run_times": {"this_property": ["r²SCAN single point, 2 runs (10 atoms): 11 s (50 k-points) and 18 s (162 k-points) on 4 vCPUs (Intel Xeon).", "r²SCAN single point with band energies, 2 runs (10 atoms, 50 k-points): 14 s (bands at 3 k-points) and 23 s (bands at 40 k-points) on 4 vCPUs (Intel Xeon).", "r²SCAN+SOC single point with band energies (10 atoms, 50 k-points, with a search for the band edges over many further k-points): 28 s on 16 vCPUs (Intel Xeon).", "Together these used 12 vCPU-minutes."]}}